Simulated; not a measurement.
{"formula": "AgHf2S4", "space_group": "Fd-3m", "property": "optical response and colour of a metal", "method": {"name": "r²SCAN", "program": "dft", "known_error": "In our tests on 21 metals, its reflectance near 633 nm missed the measured one by 4 percentage points in the median, but by 19 to 28 in copper, TiN and AuAl₂, and in an earlier test by 38 in VN."}, "notes": ["The spectrum is that of independent particles, without local fields or spin–orbit coupling. The free electrons' damping isn't calculated, but taken as 0.1 eV. The transitions between bands are smeared by 0.1 eV, and their lifetimes, which would smooth peaks and dips, are left out.", "A reflectance is a flat surface's at normal incidence, and the colour is that of its mirror reflection in daylight. They and ε are means over polarisations. The film is free-standing and has that mean ε, and the sunlight is AM1.5G. The sphere is far smaller than the wavelength, and a value for a range is a mean over photon energy.", "The lowest plasmon is taken as the first energy at which ε₁ rises through zero with an ε₂ under 2, or under 5 if that zero is sharp. The strongest peak of energy loss can lie far higher. Over 8 eV ε₁ often grazes zero, so the plasmon can be many eV wide, and another zero could have counted. Its energy hasn't been tested against measurement."], "structure": {"origin_choice": 2, "cell": {"a": 10.639}, "sites": [["Ag", "8a", 0.125, 0.125, 0.125], ["Hf", "16d", 0.5, 0.5, 0.5], ["S", "32e", 0.2592, 0.2592, 0.2592]], "relaxed_in": "r²SCAN", "starting_structure": "a guess, made by putting other elements into a structure that a learned potential had relaxed, and scaling its cell"}, "values": {"unscreened_plasma_energy_of_free_electrons_eV": 2.96, "lowest_plasmon_eV": 19.33, "interband_onset_eV": null, "reflectance_percent": {"450 nm": 35, "550 nm": 25, "633 nm": 19, "650 nm": 18}, "permittivity_at_633_nm": {"ε1": 6.6, "ε2": 0.58}, "interband_ε2": {"0.5 eV": 3.7, "0.75 eV": 1.4, "1 eV": 1.8, "1.25 eV": 2.6, "1.5 eV": 0.88, "2 eV": 0.49, "3 eV": 7.4, "5 eV": 4.7}, "colour_CIELAB": {"L*": 57, "a*": -2, "b*": -14, "C*": 14}, "sunlight_absorbed_by_an_opaque_piece_percent": 71, "daylight_through_a_10_nm_film_percent": 75, "absorption_of_a_small_sphere_in_water_um2_per_um3": {"400 to 700 nm": 5.2, "700 to 1350 nm": 11}, "mean_interband_ε2_from_800_to_2500_nm": 1.8}, "ground_state": {"method": "r²SCAN", "program": "dft", "energy_above_hull_meV_per_atom": 98, "magnetic_order": "none"}, "notes_on_the_results": {"notes": ["The mean ε₁ first rises through zero at 1.09 eV, but with an ε₂ of 2.5 that is too damped to count as a plasmon. With such a loss a zero counts only if its width is under a fifth of its energy, and this one's width is 0.30 eV. The lowest zero that is sharp, or has little loss, is the plasmon at 19.33 eV.", "Up to 8 eV, the mean ε₂ of the transitions between bands has local peaks of 2.6 at 1.2 eV, 9.6 at 3.3 eV and 9.1 at 7.1 eV. It is already over 1 at 0.3 eV, the lowest energy that is looked at, so no onset is given. But it falls under 1 higher up. Counting only energies below 5 eV, it stays there longest from 1.47 eV, and that stretch ends at 2.17 eV. A clear window, in which it stays under 1 just above the plasmon, is looked for only where the plasmon lies under 5 eV.", "Between 0.5 and 5 eV, a small sphere of it in water absorbs with its most prominent peak at 0.93 eV, where its cross-section for each volume is 34 μm² per μm³ and ε is −3.0 + 2.9i. The sphere's plasmon needs ε₁ near −3.5 and a small ε₂."]}, "run_times": {"this_property": ["r²SCAN single point with independent-particle optics (14 atoms, 6×6×6 k-mesh, 203 bands, k·p interpolation between the k-points): 46 s on 4 vCPUs (Intel Xeon)."]}}